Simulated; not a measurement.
{"formula": "AgCuAl2Se4", "space_group": "I-42m", "property": "phonon spectrum", "method": {"name": "harmonic phonons by finite displacements in r²SCAN", "program": "The DFT code for the forces and phonopy 4.13 for the interpolation, with our own scripts for the force constants and sums", "known_error": "In our tests of r²SCAN on insulators without moments, the highest optical frequency at Γ, without any longitudinal shift, was typically 1.3% from the measured one (91 crystals) and the entropy at 298 K 1.2% (62), with nine in ten within about 6 and 4%, but one soft polar mode was 30% too low."}, "notes": ["The force constants are from frozen waves at 4 distinct wavevectors, on a superlattice that is at least 11 Å across.", "The LO–TO splitting is from Born charges and ε∞ found by perturbation theory with r²SCAN.", "The optical frequencies at Γ are without the shift of the longitudinal modes.", "The sums over the modes are given whether or not the crystal survives to each temperature, and leave out anharmonicity and thermal expansion.", "An instability between the calculated wavevectors could be missed, as could a weak one to a uniform strain.", "The Debye temperature is that of a Debye spectrum with the same mean frequency, and can lie far from the usual one, which rests on the sound waves.", "The dispersion's lines are in the reciprocal axes of the conventional cell, and run from Γ up to the wave that doubles the primitive cell. A point with * is interpolated, which is least sure for the lowest branches, and can make a real mode imaginary. At ζ = 0 the longitudinal modes have their shift for that direction.", "Wavevectors q are in the reciprocal axes of the conventional cell.", "The remaining notes are on the crystal's structure and ground state.", "r²SCAN puts Cu's and Ag's filled d levels too high, so such a compound's gap is typically 0.6 to 1.1 eV too narrow, and can close."], "values": {"has_imaginary_modes": false, "highest_frequency_cm-1": 408, "optical_frequencies_at_gamma_cm-1": [55, 55, 57, 84, 84, 117, 147, 163, 163, 167, 172, 172, 195, 196, 209, 308, 315, 315, 343, 343, 385], "highest_longitudinal_frequency_at_gamma_cm-1": 407, "frequencies_at_zone_boundary_cm-1": {"q = (1/2, 1/2, 0)": [35, 39, 50, 57, 63, 71, 77, 79, 133, 140, 145, 160, 164, 165, 192, 195, 205, 206, 316, 318, 350, 352, 353, 361], "q = (0, 0, 1)": [38, 38, 41, 69, 69, 71, 71, 105, 106, 112, 161, 161, 173, 173, 185, 186, 202, 206, 306, 313, 313, 352, 352, 408], "q = (1/2, 0, 1/2)": [38, 45, 49, 61, 75, 77, 106, 107, 133, 135, 147, 147, 169, 173, 183, 192, 193, 200, 317, 318, 338, 343, 356, 360]}, "dispersion_cm-1": {"(ζ, 0, 0)": {"ζ = 0": [0, 0, 0, 55, 55, 57, 84, 84, 117, 147, 163, 165, 167, 172, 175, 195, 196, 209, 308, 315, 343, 343, 360, 385], "ζ = 1/4*": [30, 33, 49, 57, 67, 71, 83, 90, 112, 144, 159, 161, 165, 175, 177, 194, 195, 206, 310, 316, 344, 346, 358, 371], "ζ = 1/2*": [37, 46, 49, 66, 70, 77, 104, 110, 128, 142, 145, 148, 165, 177, 181, 192, 192, 201, 314, 321, 340, 349, 352, 357], "ζ = 3/4*": [39, 40, 45, 69, 72, 76, 86, 108, 117, 121, 157, 161, 169, 174, 186, 187, 194, 204, 307, 319, 326, 348, 352, 387], "ζ = 1": [38, 38, 41, 69, 69, 71, 71, 105, 106, 112, 161, 161, 173, 173, 185, 186, 202, 206, 306, 313, 313, 352, 352, 408]}, "(ζ, ζ, 0)": {"ζ = 0": [0, 0, 0, 55, 55, 57, 84, 84, 117, 147, 163, 165, 167, 172, 175, 195, 196, 209, 308, 315, 343, 343, 360, 385], "ζ = 1/8*": [19, 27, 40, 57, 57, 68, 82, 86, 114, 145, 160, 164, 166, 170, 179, 195, 196, 208, 309, 315, 343, 345, 357, 379], "ζ = 1/4*": [32, 45, 50, 60, 62, 75, 77, 106, 114, 143, 145, 162, 165, 167, 186, 194, 199, 205, 315, 317, 341, 350, 353, 368], "ζ = 3/8*": [38, 41, 51, 58, 72, 73, 77, 82, 135, 135, 144, 161, 164, 166, 192, 193, 203, 204, 316, 320, 345, 350, 357, 359], "ζ = 1/2": [35, 39, 50, 57, 63, 71, 77, 79, 133, 140, 145, 160, 164, 165, 192, 195, 205, 206, 316, 318, 350, 352, 353, 361]}, "(0, 0, ζ)": {"ζ = 0": [0, 0, 0, 55, 55, 57, 84, 84, 117, 153, 163, 163, 167, 172, 172, 195, 196, 209, 308, 315, 315, 343, 343, 407], "ζ = 1/4*": [16, 16, 29, 56, 57, 57, 82, 82, 115, 150, 162, 162, 169, 173, 173, 195, 197, 209, 308, 315, 315, 344, 344, 408], "ζ = 1/2*": [29, 29, 47, 60, 60, 62, 78, 78, 111, 141, 162, 162, 173, 173, 174, 193, 199, 208, 307, 314, 314, 347, 347, 408], "ζ = 3/4*": [36, 36, 43, 65, 65, 74, 74, 86, 107, 128, 161, 161, 173, 173, 180, 190, 201, 206, 306, 313, 313, 351, 351, 408], "ζ = 1": [38, 38, 41, 69, 69, 71, 71, 105, 106, 112, 161, 161, 173, 173, 185, 186, 202, 206, 306, 313, 313, 352, 352, 408]}}, "density_of_states": {"bin_width_cm-1": 25, "percent_of_modes": [0, 11, 12, 7, 5, 8, 14, 12, 5, 0, 0, 0, 9, 8, 7, 1, 0]}, "mean_frequency_cm-1": 176, "mean_frequency_by_element_cm-1": {"Ag": 80, "Cu": 113, "Al": 298, "Se": 156}, "debye_temperature_of_the_mean_frequency_K": 339, "widest_gap_cm-1": 97, "branch_groups": [{"branches": 18, "range_cm-1": [0, 209], "kinetic_energy_percent": {"Se": 61, "Ag": 17, "Cu": 17}}, {"branches": 6, "range_cm-1": [306, 408], "kinetic_energy_percent": {"Al": 82, "Se": 18}}], "zero_point_energy_meV_per_atom": 32.8, "vibrational_free_energy_meV_per_atom": {"50 K": 32, "100 K": 27, "200 K": 6, "298 K": -26, "600 K": -166, "1000 K": -411}, "vibrational_entropy_J_per_K_mol_atoms": {"50 K": 5.5, "100 K": 13.7, "200 K": 26.6, "298 K": 35.4, "600 K": 52.2, "1000 K": 64.7}, "isochoric_heat_capacity_J_per_K_mol_atoms": {"50 K": 8.4, "100 K": 15.4, "200 K": 21.2, "298 K": 23.1, "600 K": 24.4, "1000 K": 24.8}, "isochoric_specific_heat_at_298_K_J_per_g_K": 0.341, "mean_on_site_force_constant_N_per_m": {"Ag": 58, "Cu": 59, "Al": 156, "Se": 140}, "rms_displacement_along_one_axis_at_298_K_Å": {"Ag": 0.16, "Cu": 0.142, "Al": 0.103, "Se": 0.106}, "rms_displacement_along_one_axis_at_0_K_Å": {"Ag": 0.053, "Cu": 0.056, "Al": 0.053, "Se": 0.044}, "rms_displacement_by_axis_at_298_K_Å": {"Ag": {"c": 0.16, "perpendicular to c": 0.16}, "Cu": {"c": 0.126, "perpendicular to c": 0.149}, "Al": {"c": 0.106, "perpendicular to c": 0.101}, "Se": {"c": 0.103, "perpendicular to c": 0.108}}}, "structure": {"cell": {"a": 5.595, "c": 11.775}, "sites": [["Ag", "2a", 0, 0, 0], ["Cu", "2b", 0, 0, 0.5], ["Al", "4d", 0, 0.5, 0.25], ["Se", "8i", 0.2346, 0.2346, 0.368]], "relaxed_in": "r²SCAN", "starting_structure": "a calculated one from the Alexandria database"}, "ground_state": {"method": "r²SCAN", "program": "dft", "energy_above_hull_meV_per_atom": 34, "magnetic_order": "none"}, "notes_on_the_results": {"notes": ["The zone's boundary is listed only where a wave doubles the cell. The softest mode there has 54% of its kinetic energy on Ag, 32% on Se and 13% on Cu, and moves the atoms mostly perpendicular to c. Ag moves furthest."]}, "run_times": {"this_property": ["r²SCAN single point, 11 runs (8 atoms, 128 k-points): 16 to 28 s each on 4 vCPUs (AMD EPYC), summing to 4.4 min.", "r²SCAN single point, 24 runs (16 atoms, 64 k-points): 12 to 21 s each on 16 vCPUs (AMD EPYC), summing to 7.1 min.", "r²SCAN DFPT permittivity and Born charges with their ground state (8 atoms, 147 k-points, 8×8×8 k-mesh for the density and further k-points of its own for the field's response): 34 s on 16 vCPUs (AMD EPYC).", "phonopy, phonon spectrum and thermal properties from given force constants (8 atoms): 2 s on 4 vCPUs (AMD EPYC).", "phonopy, phonon density of states from given force constants (8 atoms): 2 s on 4 vCPUs (AMD EPYC).", "phonopy, phonon dispersion from given force constants (8 atoms): 2 s on 4 vCPUs (AMD EPYC).", "Together these used 2.3 vCPU-hours."]}}